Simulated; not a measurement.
{"formula": "CrSiSe3", "space_group": "R-3", "property": "lattice thermal conductivity", "of": {"temperature_K": 300}, "method": {"name": "the phonons' Boltzmann equation with three-phonon, four-phonon and isotope scattering but none by spins, and wave-like tunnelling between branches, on forces from r²SCAN+rVV10", "program": "The DFT code, phono3py 4.13 and FourPhonon 1.3, with our own scripts for the force constants", "known_error": "In our test of r²SCAN+rVV10 near 300 K on 14 crystals of layers or chains, and none of molecules, it was typically a factor of 1.4 from the measured value, and mostly too high. None of those was a metal or a magnet, or held hydrogen."}, "notes": ["The conductivity is a mean over directions, for the perfect lattice as it is at 0 K, whether or not that survives to this temperature.", "The force constants were fitted to the forces in 142 randomly displaced supercells, with Born charges found by perturbation theory with PBEsol+U, on the crystal as relaxed in that, with a U of 2.8 eV on Cr.", "Across weak bonds the value is the least sure: in three layered crystals, other random supercells moved it by 11 to 24%, and the ratio of the best direction to the worst by up to 37%.", "The forces are those of the antiferromagnetic state that was calculated, at 0 K. Heat that the spins carry is left out, and so is their scattering of phonons. That scattering would lower the lattice's part, above all where the spins are disordered. In our test at 300 K, MnF₂, MnO and MnTe, and NiO and Fe₂O₃ with a U, came out at 0.7 to 1.4 times their measured conductivities, but Cr₂O₃ at 3.4 times.", "The strongest bonds set the cubic forces' share, which says little of a loosely held atom.", "The carriers' medians are weighted by the heat that each mode carries, and that of the free path needn't be the product of the other two. These medians follow whichever modes still carry the heat, so more scattering can raise them.", "The carriers' speed along a direction is only its part that way, and the figures that name no direction are of the mean.", "Branches are counted from the lowest at each wavevector.", "The phonons' mesh has 1,089 wavevectors, and a listed mode's share of the heat is that of all its equivalent wavevectors together. The modes nearest Γ also stand for the longer waves that the mesh misses, so their shares, and those of the lowest frequencies, depend on the mesh.", "Tunnelling between branches is in the conductivity, and is left out of the shares of the heat and of the medians.", "The grains' walls are taken to scatter every phonon. The values by axis within one grain include tunnelling.", "The crystal is taken as perfectly ordered, and any mixing of its elements on one kind of site, as in a solid solution, would usually lower the conductivity, and greatly if their masses differ widely.", "The heat capacity and the diffusivity too are the vibrations' alone.", "Wavevectors q are in the reciprocal axes of the conventional cell.", "The remaining notes are on the crystal's structure and ground state.", "Without a U, the gap in r²SCAN+rVV10 of a compound with moments on an open d shell can be several times too narrow.", "r²SCAN+rVV10 can choose the wrong magnetic order, or give one to a crystal that really has none."], "structure": {"cell": {"a": 6.215, "c": 19.743}, "sites": [["Cr", "6c", 0, 0, 0.1663], ["Si", "6c", 0, 0, 0.4434], ["Se", "18f", 0.0014, 0.3588, 0.4171]], "relaxed_in": "r²SCAN+rVV10", "starting_structure": "a calculated one, made by putting other elements into a structure from the Materials Project or the Crystallography Open Database and relaxing it with the learned potential PET-OMat"}, "values": {"conductivity_W_per_m_K": 18, "conductivity_by_axis_W_per_m_K": {"a": 26, "b": 26, "c": 2.2}, "isotopically_pure_conductivity_W_per_m_K": 18, "conductivity_in_100_nm_grains_W_per_m_K": 7.9, "conductivity_by_axis_within_one_100_nm_grain_W_per_m_K": {"a": 11, "b": 11, "c": 0.88}, "frequency_below_which_heat_is_carried_in_100_nm_grains_cm-1": {"50%": 66, "90%": 118}, "percent_of_heat_by_the_lowest_three_branches_in_100_nm_grains": 76, "lattice_thermal_diffusivity_mm2_per_s": 10, "isochoric_heat_capacity_MJ_per_m3_K": 1.7, "heat_carriers": {"median_free_path_nm": 120, "median_speed_km_per_s": 2.8, "median_lifetime_ps": 39, "percent_of_heat_capacity_that_carries_half_the_heat": 2.0}, "heat_carriers_along_the_best_direction": {"median_speed_km_per_s": 2.4, "median_lifetime_ps": 38, "percent_of_heat_capacity_that_carries_half_the_heat": 1.2}, "heat_carriers_along_the_worst_direction": {"median_speed_km_per_s": 1.4, "median_lifetime_ps": 71, "percent_of_heat_capacity_that_carries_half_the_heat": 0.12}, "frequency_below_which_heat_is_carried_cm-1": {"50%": 54, "90%": 98}, "percent_of_heat_by_frequency_cm-1": {"0 to 20": 7, "20 to 40": 26, "40 to 60": 27, "60 to 80": 21, "80 to 100": 10, "100 to 120": 5, "over 120": 4}, "percent_of_heat_by_branch": {"1": 22, "2": 32, "3": 33, "4": 3, "5": 1, "6": 2, "7 to 30": 6}, "modes_that_carry_the_most_heat": [{"branch": 3, "at": "q = (1/11, 0, 0)", "equivalent_wavevectors": 6, "frequency_cm-1": 29, "speed_km_per_s": 5.1, "lifetime_ps": 130, "percent_of_heat": 3.8}, {"branch": 3, "at": "q = (0, 1/11, 1/3)", "equivalent_wavevectors": 6, "frequency_cm-1": 31, "speed_km_per_s": 4.9, "lifetime_ps": 110, "percent_of_heat": 2.6}, {"branch": 3, "at": "q = (1/11, 0, 1/3)", "equivalent_wavevectors": 6, "frequency_cm-1": 31, "speed_km_per_s": 4.9, "lifetime_ps": 110, "percent_of_heat": 2.6}, {"branch": 2, "at": "q = (1/11, 0, 0)", "equivalent_wavevectors": 6, "frequency_cm-1": 18, "speed_km_per_s": 3.2, "lifetime_ps": 150, "percent_of_heat": 1.8}, {"branch": 2, "at": "q = (1/11, 0, 1/3)", "equivalent_wavevectors": 6, "frequency_cm-1": 19, "speed_km_per_s": 3.1, "lifetime_ps": 130, "percent_of_heat": 1.2}, {"branch": 2, "at": "q = (0, 1/11, 1/3)", "equivalent_wavevectors": 6, "frequency_cm-1": 20, "speed_km_per_s": 3.1, "lifetime_ps": 130, "percent_of_heat": 1.2}, {"branch": 3, "at": "q = (1/11, 1/11, 0)", "equivalent_wavevectors": 6, "frequency_cm-1": 50, "speed_km_per_s": 4.9, "lifetime_ps": 59, "percent_of_heat": 1.2}, {"branch": 3, "at": "q = (2/11, −1/11, 1/3)", "equivalent_wavevectors": 6, "frequency_cm-1": 50, "speed_km_per_s": 4.8, "lifetime_ps": 60, "percent_of_heat": 1.1}], "heat_capacity_weighted_anharmonic_linewidth_percent_of_frequency": 0.56, "cubic_forces_at_classical_thermal_displacements_percent_of_harmonic": 16, "four_phonon_percent_of_heat_carrying_phonons_scattering": 4, "tunnelling_percent_of_conductivity": 1}, "ground_state": {"method": "r²SCAN+rVV10", "program": "dft", "energy_above_hull_meV_per_atom": 0, "magnetic_order": "antiferromagnetic"}, "notes_on_the_results": {"notes": ["The conductivity would be 4% higher without four-phonon scattering, and 8% lower in the relaxation-time approximation.", "Our own correction for the longest sound waves, which phono3py's mesh samples poorly, gives 7% of the conductivity.", "By the fitted force constants, the lowest optical mode at Γ is 115 cm⁻¹, with 80% of its kinetic energy on Se and 20% on Cr; and the lowest mode of the waves that double the cell, at q = (0, 0, 3/2), is 22 cm⁻¹, moving the atoms mostly perpendicular to c, with 74% of its kinetic energy on Se and 17% on Cr. Under 40 cm⁻¹ the fit can be off by tens of cm⁻¹, and can hide a weak instability. A mode can be low because its atoms are heavy, so these shares needn't show which atom is held most loosely.", "A separate calculation of its harmonic spectrum, by frozen waves, found no imaginary mode at its own wavevectors."]}, "run_times": {"this_property": ["Drawing of randomly displaced supercells: 2 s on 4 vCPUs (Intel Xeon).", "r²SCAN+rVV10 single point, 146 runs (spin-polarised): from 12 s (30 atoms, 12 k-points) to 50 s (50 atoms, 12 k-points) on 16 vCPUs (AMD EPYC), summing to 58 min.", "PBEsol+U single point (10 atoms, 50 k-points, spin-polarised): 11 s on 4 vCPUs (AMD EPYC).", "PBEsol+U relaxation (10 atoms, 50 k-points, spin-polarised, 8 steps): 26 s on 4 vCPUs (AMD EPYC).", "PBEsol+U relaxation (10 atoms, 196 k-points, spin-polarised, 2 steps): 15 s on 16 vCPUs (AMD EPYC).", "PBEsol+U single point with band energies (10 atoms, 196 k-points, bands at 64 k-points, spin-polarised): 17 s on 16 vCPUs (AMD EPYC).", "PBEsol+U single point with band energies, 2 runs (10 atoms, 196 k-points, spin-polarised): 33 s (bands at 19 k-points) and 37 s (bands at 30 k-points) on 4 vCPUs (AMD EPYC).", "PBEsol+U DFPT permittivity and Born charges with their ground state (10 atoms, 100 k-points, further k-points of its own for the field's response, spin-polarised): 41 s on 16 vCPUs (AMD EPYC).", "phono3py and FourPhonon, phonon Boltzmann transport with three-phonon scattering and randomly sampled four-phonon processes, after a fit of force constants to given forces (10 atoms, 1,089 three-phonon q-points): 4.5 min on 16 vCPUs (AMD EPYC).", "Together these used 17 vCPU-hours."]}}